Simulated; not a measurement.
{"formula": "Cu2InGaTe2Se2", "space_group": "C2", "property": "point defect", "of": {"defect": "Se on Te's site"}, "method": {"name": "r²SCAN+rVV10 supercell at one k-point, searched from several starting structures in PBEsol, corrected for its size, and set against HSE06's band edges", "program": "VASP 6.6.1, with our DFT code for the band edges and the permittivity, and pydefect 0.10.1 for the correction", "known_error": "This sort of defect wasn't checked systematically, but donors' levels deeper than 0.1 eV were 0.4 eV from measured ones on average, and anion vacancies' 0.6 eV; formation energies were 0.5 eV off for Schottky and Frenkel pairs, nearly all in halides, and a like calculation of neutral oxygen vacancies was 0.8 eV off."}, "notes": ["An electron that might trap itself beside it wasn't sought. Only the nearest neighbours are listed, so longer bonds may be left out.", "The remaining notes are on the crystal's structure and ground state.", "r²SCAN+rVV10 puts Cu's and Ag's filled d levels too high, so such a compound's gap is typically 0.6 to 1.1 eV too narrow, and can close.", "With spin–orbit coupling a gap in r²SCAN+rVV10 is usually too narrow, so it needn't be nearer the real one than the gap without."], "caution": "Some of these results are doubtful; see the notes after them.", "values": {"host_band_gap_eV": 0.97, "stable_charges": [0], "transition_levels": [], "formation_energy_with_fermi_level_at_valence_band_top_eV": {"0": -0.05}, "formation_energy_with_fermi_level_in_mid_gap_eV": -0.05, "growth_for_these_energies": {"favours_the_defect": "most", "chemical_potentials_from_elements_at_0_K_eV": {"Se": -0.41, "Te": 0.0}, "in_equilibrium_with": ["the phases into which the crystal would decompose, in its place", "solid CuInTe₂ from the Materials Project", "solid CuInSe₂ from the Materials Project"]}, "opposite_growth": {"chemical_potentials_from_elements_at_0_K_eV": {"Se": -0.48, "Te": 0.0}, "in_equilibrium_with": ["the phases into which the crystal would decompose, in its place", "solid CuGaSe₂ from the Materials Project", "solid CuGaTe₂ from the Materials Project"], "adds_to_formation_energy_eV": 0.07}}, "structure": {"cell": {"a": 8.336, "b": 11.744, "c": 5.893, "beta": 134.89}, "sites": [["Cu", "2a", 0, 0, 0], ["Cu", "2b", 0, 0.2748, 0.5], ["In", "2a", 0, 0.5055, 0], ["Ga", "2b", 0, 0.769, 0.5], ["Te", "4c", 0.2236, 0.1433, 0.9858], ["Se", "4c", 0.2354, 0.8826, 0.4725]], "relaxed_in": "r²SCAN+rVV10", "starting_structure": "a calculated one from the Materials Project"}, "ground_state": {"method": "r²SCAN+rVV10", "program": "our DFT code", "energy_above_hull_meV_per_atom": 34, "magnetic_order": "none"}, "notes_on_the_results": {"notes": ["Charges from +2 to −2 were calculated, in a supercell of 48 atoms whose images lie 11.0 Å apart. There, at one mean-value k-point, away from Γ, VASP relaxed 15 defect structures with PBEsol, and then, with r²SCAN+rVV10, the best at each charge that the defect held. A relaxation stops, often at its first step in the second functional, once it is predicted to gain under 4 meV more in the first or 8 meV in the second, and that gain is counted. One that runs out of steps may have up to 50 meV left. The size correction (after Kumagai and Oba) uses a static permittivity of 12.0 to 12.6 by axis, from our DFT code's perturbation theory with r²SCAN. That functional gives this crystal a direct gap of only 0.38 eV, so the permittivity is a rough one, from a coarse k-mesh that avoids the points of high symmetry.", "Aligned by the mean electrostatic potential, HSE06's valence-band top lies 0.43 eV below r²SCAN+rVV10's, and its conduction-band bottom 0.20 eV above r²SCAN+rVV10's, whose gap is 0.35 eV with the supercell's settings. These values leave out spin–orbit coupling, which narrows the ground state's gap by 0.11 eV. Unless it is said below, a deep level stays put while those edges move, so its depth changes by that edge's shift.", "The defect is neutral at every Fermi level, with no level in the gap.", "At a charge of 0, it has 2 Cu at 2.43 Å, 1 Ga at 2.45 Å and 1 In at 2.63 Å, where Te had 2 Cu at 2.55 Å, 1 Ga at 2.61 Å and 1 In at 2.77 Å.", "These energies put the crystal 34 meV per atom above its competing phases of other formulas, so it is taken as level with them, which narrows the chemical potentials' range or fixes them.", "With the Fermi level at the valence-band top, the formation energy is 3.12 eV at a charge of −2. By these runs that charge is never stable, and in a larger cell the defect may not keep it.", "When neutral it costs about nothing, so it mixes freely with the host."]}, "run_times": {"this_property": ["Our DFT code, r²SCAN single point, 2 runs (8 atoms): 21 s (48 k-points) and 23 s (200 k-points) on 4 vCPUs.", "Our DFT code, r²SCAN single point with band energies (8 atoms, 128 k-points, bands at 180 k-points): 18 s on 16 vCPUs (AMD EPYC).", "Our DFT code, r²SCAN single point with band energies, 2 runs (8 atoms): 15 s (128 k-points, bands at 5 k-points) and 19 s (112 k-points, bands at 4 k-points) on 4 vCPUs.", "Our DFT code, HSE06 single point with band energies (8 atoms, 75 k-points, bands at 2 k-points): 2.3 min on 16 vCPUs (AMD EPYC).", "Our DFT code, HSE06 single point (8 atoms, 75 k-points): 77 s on 16 vCPUs (AMD EPYC).", "Our DFT code, r²SCAN DFPT permittivity and Born charges with their ground state (8 atoms, 45 k-points): 8.3 min on 4 vCPUs (Intel Xeon 6975P-C).", "Our DFT code, r²SCAN DFPT Γ-point phonons with their ground state (8 atoms, 45 k-points): 45 min on 4 vCPUs (Intel Xeon 6975P-C).", "pydefect, finite-size charge corrections, 13 runs: 2 to 3 s each on 4 vCPUs, summing to 32 s.", "Its runs, timed or not, include those on the perfect crystal, and any on an element, but not those behind its hull of competing phases."]}}